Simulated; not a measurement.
{"formula": "NbRh4Ga5", "space_group": "P4/mmm", "property": "plasma frequency and Fermi velocity", "method": {"name": "r²SCAN", "program": "The DFT code and BoltzTraP2 26.3.1", "known_error": "In our tests on 28 metals, its plasma frequencies missed the measured ones by 13% in the median and were mostly too high, most of all in the magnets Fe and FeSn, at 1.7 and 2.6 times the measured."}, "notes": ["BoltzTraP2 interpolated the bands from 156 irreducible k-points. The sums over the Fermi surface are at 300 K, without spin–orbit coupling. The plasma frequency is Drude's, unscreened. All electrons are taken to have one mean free path λ, which isn't calculated. Correlations that make electrons heavier are left out."], "values": {"plasma_frequency_eV": 3.8, "rms_fermi_velocity_1e5_m_per_s": 5.1, "resistivity_times_mean_free_path_1e-16_ohm_m2": 19.2, "lowest_plasma_frequency_eV": 3.26, "highest_plasma_frequency_eV": 4.04, "resistivity_times_mean_free_path_along_best_axis_1e-16_ohm_m2": 16.1, "resistivity_times_mean_free_path_along_worst_axis_1e-16_ohm_m2": 31.7}, "structure": {"cell": {"a": 2.986, "c": 15.813}, "sites": [["Nb", "1a", 0, 0, 0], ["Rh", "2g", 0, 0, 0.2137], ["Rh", "2g", 0, 0, 0.4048], ["Ga", "1d", 0.5, 0.5, 0.5], ["Ga", "2h", 0.5, 0.5, 0.1179], ["Ga", "2h", 0.5, 0.5, 0.3081]], "relaxed_in": "r²SCAN", "starting_structure": "a calculated one from the Alexandria database"}, "ground_state": {"method": "r²SCAN", "program": "dft", "energy_above_hull_meV_per_atom": 25, "magnetic_order": "none"}, "notes_on_the_results": {"notes": ["The plasma frequency is 4.04 eV in the ab plane and 3.26 along c, with a root mean square of 3.80. On their own k-mesh, these sums have 0.30 states per eV and atom at the Fermi level.", "The resistivity times λ is 16.1 × 10⁻¹⁶ Ω m² in the ab plane and 31.7 along c, with a harmonic mean of 19.2."]}, "run_times": {"this_property": ["r²SCAN single point with band energies (10 atoms, 324 k-points, bands at 63 k-points): 17 s on 4 vCPUs (AMD EPYC).", "r²SCAN single point with band energies, 2 runs (10 atoms, 324 k-points): 9 s (bands at 156 k-points) and 16 s (bands at 320 k-points) on 16 vCPUs (AMD EPYC).", "BoltzTraP2, band interpolation and Boltzmann transport, 2 runs (10 atoms, 10 bands): 8 s (156 irreducible k-points) and 10 s (63 irreducible k-points) on 4 vCPUs (AMD EPYC).", "Together these used 9.0 vCPU-minutes."]}}